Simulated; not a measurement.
{"material": "amorphous Sc₀.₉Zr₀.₁O₁.₅₅ on GaN", "family": "amorphous insulators on GaN and silicon carbide", "design": {"channel": "GaN", "host": "Sc", "guest": "Zr", "share": 0.1, "nitrogen": 0}, "what": "one cell of amorphous Sc₀.₉Zr₀.₁O₁.₅₅", "formula": "Sc36Zr4O62", "method": "Quenched from the melt with the learned potential PET-MAD, which also gave the vibrations, and relaxed with its cell in r²SCAN (our DFT code). The gap with vibrations is from one snapshot, so its difference from the gap at rest is noisy. A gap is at Γ. It passes over one filled level for every 20 anions, and up to as many empty ones that are spread over fewer than ten atoms. Our DFT code is version 0.2.0, and VASP is version 6.6.1, in our patched build r10. PET-MAD gives forces in two ways, as the gradient of its energy and by a quicker direct prediction, which needn't agree with it. This cell was quenched with the gradient, and the glasses in the method's own check against measurements with the direct forces. The optical permittivity is from r²SCAN in VASP.", "check_against_measurements": {"summary": "Barriers for holes were compared with 18 photoemission values from three groups, mostly of simple oxides on GaN. A change of insulator within one group's values was 0.63 eV off, against 1.03 eV for predicting no change, but among the metal oxides alone it was hardly better than predicting no change. Barriers for electrons failed the same check (1.6 eV off, no better than no change), and oxynitrides, the interface's own dipole and the other properties are unchecked.", "properties": {"barrier for holes": {"bar": "missed, with an error in a change of 0.63 eV, where 0.5 was allowed and predicting no change gives 1.03", "least_change_taken_as_resolved": "0.65 eV"}}, "failed": {"barrier for electrons": "an error in a change of 1.63 eV, against a bar of 0.50 and 1.60 for predicting no change"}}, "known_limit": "Against 12 measured cases on GaN and SiC, ten of this method's conduction edges were within about 0.8 eV, as often high as low. MgO's was about 3 eV too low, and that of an oxide of Al and Ti 1.5 eV too high. So a change in the barrier for electrons between insulators was no better than predicting none.", "caveats": ["By our own rule, a cell is partly crystallised if its cations' strongest Bragg peak is over half a perfect crystal's. Glassy ones have 0.15 to 0.4 of it, and some lie between.", "The hybrid's gaps of these glasses can miss those of real films by about 2 eV either way. Silica's is 9.9 eV against a measured 8.9 (Afanas'ev and Stesmans, 2000), and MgO's barriers on GaN are 2.3 eV for holes and 0.1 for electrons, against a measured 1.2 and 2.8 (Supardan and colleagues, 2019)."], "quench_ps": 13.8, "partly_crystallised": false, "density_g_cm3": 3.95, "optical_permittivity_zz": 4.319, "gap_ev": {"r2scan": 4.481, "hse06": 5.635, "dielectric_dependent_pbe0": 6.214, "dielectric_dependent_pbe0_with_vibrations": 5.88}, "cations": {"Sc": {"anions_around": 5.833, "median_bond_angstrom": 2.106}, "Zr": {"anions_around": 6.0, "median_bond_angstrom": 2.098}}, "largest_force_left_ev_angstrom": 0.043, "structure_from_learned_potential": {"lattice_angstrom": [[10.817, 0.0, 0.0], [0.0, 10.817, 0.0], [0.0, 0.0, 10.817]], "sites_fractional": [["Zr", 0.3879, 0.1386, 0.8106], ["O", 0.2195, 0.1966, 0.8468], ["Sc", 0.6152, 0.3834, 0.8227], ["O", 0.0014, 0.3753, 0.1982], ["Sc", 0.9225, 0.8295, 0.958], ["O", 0.4811, 0.7711, 0.6843], ["O", 0.4734, 0.513, 0.2224], ["O", 0.9191, 0.9718, 0.8282], ["O", 0.3059, 0.8594, 0.1358], ["Sc", 0.6273, 0.5244, 0.5737], ["Sc", 0.1, 0.3549, 0.8555], ["Sc", 0.4194, 0.7002, 0.1576], ["O", 0.7267, 0.2523, 0.9088], ["O", 0.7835, 0.0444, 0.0893], ["Sc", 0.6842, 0.6672, 0.0205], ["O", 0.9913, 0.7158, 0.8127], ["O", 0.7383, 0.5126, 0.9102], ["Sc", 0.801, 0.114, 0.8004], ["Sc", 0.231, 0.0493, 0.5637], ["O", 0.7826, 0.156, 0.6146], ["O", 0.0634, 0.7114, 0.5769], ["O", 0.7762, 0.5407, 0.1474], ["Sc", 0.9263, 0.477, 0.3413], ["Zr", 0.3504, 0.4923, 0.3757], ["Sc", 0.1319, 0.2507, 0.4315], ["O", 0.2752, 0.0709, 0.3857], ["Sc", 0.1986, 0.784, 0.9941], ["Sc", 0.1714, 0.7165, 0.4311], ["O", 0.2833, 0.8435, 0.5363], ["O", 0.4844, 0.9236, 0.3502], ["O", 0.9979, 0.4697, 0.7197], ["O", 0.5945, 0.6684, 0.4474], ["O", 0.0018, 0.4685, 0.9676], ["O", 0.9904, 0.365, 0.4732], ["Sc", 0.0079, 0.8533, 0.6867], ["Sc", 0.3263, 0.8562, 0.7303], ["O", 0.8133, 0.1624, 0.3483], ["Sc", 0.901, 0.3241, 0.6341], ["Sc", 0.1375, 0.5923, 0.6997], ["Sc", 0.4175, 0.3674, 0.1043], ["Sc", 0.663, 0.5828, 0.2886], ["O", 0.5252, 0.2536, 0.2084], ["Sc", 0.1845, 0.9823, 0.2505], ["O", 0.7564, 0.7571, 0.8742], ["O", 0.7269, 0.4394, 0.4018], ["Sc", 0.6385, 0.1685, 0.0612], ["Sc", 0.6488, 0.8309, 0.7343], ["Sc", 0.8821, 0.0478, 0.4747], ["Sc", 0.1093, 0.5365, 0.1084], ["O", 0.0516, 0.1025, 0.5187], ["O", 0.2492, 0.5358, 0.5332], ["O", 0.7578, 0.2852, 0.1537], ["O", 0.2506, 0.4575, 0.7817], ["O", 0.1556, 0.9636, 0.7226], ["O", 0.2889, 0.1182, 0.1484], ["O", 0.0716, 0.5974, 0.2963], ["O", 0.6042, 0.7369, 0.1921], ["O", 0.3478, 0.684, 0.349], ["O", 0.7478, 0.4239, 0.6793], ["O", 0.2544, 0.2484, 0.5725], ["O", 0.4764, 0.4273, 0.4862], ["O", 0.0885, 0.9357, 0.0016], ["Sc", 0.6988, 0.9088, 0.2006], ["Sc", 0.6702, 0.2766, 0.3355], ["O", 0.0642, 0.1302, 0.2662], ["Sc", 0.9488, 0.7538, 0.244], ["O", 0.2519, 0.3502, 0.2971], ["O", 0.5614, 0.1651, 0.4393], ["Zr", 0.4654, 0.8068, 0.4817], ["Zr", 0.1496, 0.2512, 0.1398], ["O", 0.3544, 0.9573, 0.8856], ["O", 0.6279, 0.9038, 0.5499], ["O", 0.0211, 0.1961, 0.0196], ["O", 0.8184, 0.7962, 0.1079], ["O", 0.8691, 0.8977, 0.5843], ["O", 0.2315, 0.3813, 0.0406], ["O", 0.8217, 0.9017, 0.34], ["O", 0.2772, 0.6186, 0.0586], ["O", 0.5031, 0.51, 0.7222], ["O", 0.5007, 0.6947, 0.9767], ["Sc", 0.8457, 0.5906, 0.7765], ["Sc", 0.3621, 0.3915, 0.6403], ["O", 0.8387, 0.6526, 0.3614], ["O", 0.5523, 0.0179, 0.149], ["O", 0.2517, 0.7091, 0.8184], ["O", 0.4039, 0.0312, 0.6506], ["Sc", 0.3993, 0.0027, 0.0548], ["O", 0.4901, 0.4314, 0.9568], ["Sc", 0.3946, 0.5777, 0.8765], ["Sc", 0.0766, 0.0711, 0.8723], ["Sc", 0.5914, 0.0887, 0.6043], ["Sc", 0.8375, 0.4079, 0.0342], ["O", 0.0875, 0.8488, 0.3276], ["O", 0.468, 0.1706, 0.9727], ["O", 0.0427, 0.7102, 0.073], ["O", 0.9713, 0.225, 0.7783], ["Sc", 0.4481, 0.1001, 0.3124], ["O", 0.4995, 0.2579, 0.716], ["O", 0.6415, 0.0155, 0.7788], ["Sc", 0.7677, 0.781, 0.4828], ["Sc", 0.8928, 0.1581, 0.1803], ["O", 0.742, 0.673, 0.6421]]}, "structure_after_r2scan": {"lattice_angstrom": [[10.535, 0.194, 0.055], [0.194, 10.791, -0.561], [0.055, -0.561, 11.035]], "sites_fractional": [["Zr", 0.4045, 0.1398, 0.8167], ["O", 0.224, 0.1943, 0.8561], ["Sc", 0.6285, 0.391, 0.8143], ["O", 0.0054, 0.3861, 0.1975], ["Sc", 0.8885, 0.864, 0.9739], ["O", 0.4806, 0.7738, 0.6679], ["O", 0.473, 0.507, 0.2197], ["O", 0.9074, 0.9812, 0.8339], ["O", 0.2952, 0.8547, 0.1278], ["Sc", 0.6352, 0.5313, 0.5708], ["Sc", 0.1089, 0.3558, 0.8358], ["Sc", 0.4062, 0.6941, 0.1545], ["O", 0.7271, 0.2572, 0.9144], ["O", 0.7963, 0.0263, 0.0771], ["Sc", 0.6824, 0.6638, 0.0218], ["O", 0.9935, 0.724, 0.8284], ["O", 0.7556, 0.5136, 0.9026], ["Sc", 0.7996, 0.1229, 0.7869], ["Sc", 0.221, 0.055, 0.571], ["O", 0.7766, 0.1584, 0.6089], ["O", 0.0687, 0.7066, 0.581], ["O", 0.766, 0.5317, 0.1347], ["Sc", 0.9358, 0.4812, 0.35], ["Zr", 0.3569, 0.4882, 0.376], ["Sc", 0.1419, 0.2486, 0.4324], ["O", 0.2695, 0.0676, 0.39], ["Sc", 0.167, 0.7679, 0.9815], ["Sc", 0.1627, 0.7322, 0.4276], ["O", 0.278, 0.8547, 0.532], ["O", 0.4992, 0.925, 0.3461], ["O", 0.0071, 0.4673, 0.7184], ["O", 0.5947, 0.6685, 0.4484], ["O", 0.0155, 0.4525, 0.9707], ["O", 0.9973, 0.3732, 0.4733], ["Sc", 0.9984, 0.8494, 0.6996], ["Sc", 0.317, 0.8559, 0.7238], ["O", 0.8059, 0.1499, 0.345], ["Sc", 0.9139, 0.3131, 0.6234], ["Sc", 0.1485, 0.5856, 0.6893], ["Sc", 0.4384, 0.3585, 0.0903], ["Sc", 0.6593, 0.5734, 0.282], ["O", 0.5272, 0.2478, 0.2152], ["Sc", 0.1792, 0.9809, 0.2477], ["O", 0.7411, 0.7682, 0.8794], ["O", 0.7364, 0.4443, 0.3966], ["Sc", 0.6467, 0.1535, 0.0612], ["Sc", 0.6404, 0.8408, 0.738], ["Sc", 0.8814, 0.0427, 0.4691], ["Sc", 0.112, 0.5356, 0.1115], ["O", 0.039, 0.1273, 0.5265], ["O", 0.2651, 0.5262, 0.5404], ["O", 0.7621, 0.277, 0.1556], ["O", 0.2617, 0.4549, 0.7786], ["O", 0.1447, 0.9656, 0.7217], ["O", 0.2894, 0.1068, 0.1531], ["O", 0.0792, 0.6045, 0.2991], ["O", 0.592, 0.7252, 0.1996], ["O", 0.3421, 0.6831, 0.351], ["O", 0.7571, 0.4269, 0.6674], ["O", 0.2546, 0.2486, 0.5817], ["O", 0.4936, 0.4215, 0.4757], ["O", 0.0788, 0.9383, 0.0013], ["Sc", 0.6701, 0.8968, 0.2247], ["Sc", 0.6635, 0.2774, 0.3447], ["O", 0.0667, 0.1411, 0.2691], ["Sc", 0.9375, 0.7557, 0.2462], ["O", 0.2539, 0.3401, 0.315], ["O", 0.5521, 0.1673, 0.4405], ["Zr", 0.4652, 0.8154, 0.4765], ["Zr", 0.1537, 0.2534, 0.1453], ["O", 0.3708, 0.9624, 0.8718], ["O", 0.6281, 0.9065, 0.5537], ["O", 0.0151, 0.1938, 0.0315], ["O", 0.8013, 0.7916, 0.1154], ["O", 0.8796, 0.9051, 0.5818], ["O", 0.251, 0.3808, 0.0731], ["O", 0.8095, 0.8937, 0.3482], ["O", 0.2707, 0.6141, 0.0381], ["O", 0.5125, 0.5119, 0.72], ["O", 0.4953, 0.7014, 0.9836], ["Sc", 0.8513, 0.5962, 0.7772], ["Sc", 0.378, 0.3849, 0.6314], ["O", 0.8373, 0.6517, 0.3543], ["O", 0.5507, 0.0103, 0.1409], ["O", 0.2553, 0.7108, 0.8091], ["O", 0.3996, 0.0337, 0.6476], ["Sc", 0.3956, 0.9835, 0.0468], ["O", 0.4977, 0.4372, 0.9488], ["Sc", 0.3941, 0.5773, 0.876], ["Sc", 0.0732, 0.075, 0.8809], ["Sc", 0.5847, 0.0953, 0.5963], ["Sc", 0.8449, 0.3898, 0.0293], ["O", 0.0746, 0.8645, 0.3345], ["O", 0.4709, 0.1764, 0.9852], ["O", 0.0333, 0.7079, 0.0843], ["O", 0.9715, 0.2265, 0.7785], ["Sc", 0.4416, 0.102, 0.307], ["O", 0.5062, 0.2567, 0.7161], ["O", 0.6296, 0.0319, 0.7791], ["Sc", 0.7704, 0.7802, 0.489], ["Sc", 0.8948, 0.1485, 0.1814], ["O", 0.7531, 0.682, 0.643]]}, "run_times": ["r²SCAN and HSE06 on the channel's crystal in our DFT code (4 atoms): 11 s on 16 vCPUs (Intel Xeon).", "melt and quench of the insulator on the channel with PET-MAD, 10 runs (284 atoms): 748 to 1,883 s each on 16 vCPUs (AMD EPYC, Intel Xeon).", "r²SCAN relaxation of the stack in our DFT code, 10 runs (374 atoms): 295 to 834 s each on 16 vCPUs (Intel Xeon).", "melt, quench and vibrations of the glass with PET-MAD, on its energy's gradient, 6 runs (102 atoms): 2,835 to 3,327 s each on 4 vCPUs (AMD EPYC).", "r²SCAN relaxation of the glass in our DFT code, 6 runs (102 atoms): 79 to 308 s each on 16 vCPUs (AMD EPYC, Intel Xeon).", "levels of the glass in our DFT code, once with HSE06 and twice with dielectric-dependent PBE0, 6 runs (102 atoms): 194 to 347 s each on 16 vCPUs (AMD EPYC, Intel Xeon)."]}